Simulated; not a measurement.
{"formula": "Nb2WSe2S4", "space_group": "Cm", "property": "plasma frequency and Fermi velocity", "method": {"name": "r²SCAN+rVV10", "program": "The DFT code and BoltzTraP2 26.3.1", "known_error": "In our tests on 28 metals, its plasma frequencies missed the measured ones by 13% in the median and were mostly too high, most of all in the magnets Fe and FeSn, at 1.7 and 2.6 times the measured."}, "notes": ["BoltzTraP2 interpolated the bands from 889 irreducible k-points. The sums over the Fermi surface are at 300 K, without spin–orbit coupling. The plasma frequency is Drude's, unscreened. All electrons are taken to have one mean free path λ, which isn't calculated. Correlations that make electrons heavier are left out.", "These are the figures of the magnetic order that is given, and can change much with that order."], "caution": "The crystal's structure or ground state is in some doubt; see the notes after the results.", "values": {"plasma_frequency_eV": 2.62, "rms_fermi_velocity_1e5_m_per_s": 2.95, "resistivity_times_mean_free_path_1e-16_ohm_m2": 21.9, "lowest_plasma_frequency_eV": 0.4, "highest_plasma_frequency_eV": 3.2, "resistivity_times_mean_free_path_along_best_axis_1e-16_ohm_m2": 14.7, "resistivity_times_mean_free_path_along_worst_axis_1e-16_ohm_m2": 828}, "structure": {"cell": {"a": 5.761, "b": 10, "c": 6.513, "beta": 107.13}, "sites": [["Nb", "4b", 0, 0.1652, 0], ["W", "2a", 0.4943, 0, 0.0021], ["Se", "4b", 0.2526, 0.3364, 0.2747], ["S", "2a", 0.0905, 0, 0.7521], ["S", "2a", 0.2534, 0, 0.2483], ["S", "4b", 0.08, 0.3379, 0.7594]], "relaxed_in": "r²SCAN+rVV10", "starting_structure": "a calculated one, made by putting other elements into a structure from the Materials Project or the Crystallography Open Database and relaxing it with the learned potential PET-OMat"}, "ground_state": {"method": "r²SCAN+rVV10", "program": "dft", "energy_above_hull_meV_per_atom": 37, "magnetic_order": "ferromagnetic", "kind_of_order_is_decided_in_this_method": false}, "notes_on_the_results": {"notes": ["The plasma frequency is 3.20 eV along b, 3.19 along a and 0.40 normal to the ab plane, with a root mean square of 2.62.", "The resistivity times λ is 14.7 × 10⁻¹⁶ Ω m² along a, 14.8 along b and 828 normal to the ab plane, with a harmonic mean of 21.9.", "The mean plasma frequency is 1.83 eV for the majority spin and 1.87 eV for the minority spin, which add in squares. In these sums the two spins have 0.24 and 0.37 states per eV and atom, with root-mean-square velocities of 3.29 and 2.70 × 10⁵ m/s. With one relaxation time, the current's spin polarisation is 2%, in favour of the minority spin.", "The remaining notes are on the crystal's structure and ground state.", "DFT often gives a metal weak moments that the real one lacks, so this one's may not be real."]}, "run_times": {"this_property": ["r²SCAN+rVV10 single point with band energies, 5 runs (9 atoms, 567 k-points, spin-polarised): from 41 s (bands at 129 k-points) to 74 s (bands at 889 k-points) on 16 vCPUs (AMD EPYC), summing to 4.6 min.", "BoltzTraP2, band interpolation and Boltzmann transport, 3 runs (9 atoms, 8 bands): from 5 s (129 irreducible k-points) to 7 s (889 irreducible k-points) on 4 vCPUs (AMD EPYC), summing to 18 s.", "Together these used 74 vCPU-minutes."]}}